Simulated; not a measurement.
{"subject": "GaSb with C on 3.12% of the Ga sites (5.5×10²⁰ cm⁻³)", "series": ["Dopants on 3.12% of the Ga sites of GaSb (5.5×10²⁰ cm⁻³)", "C on Ga in GaSb"], "host": {"name": "GaSb", "space_group": "F-43m", "conventional_vectors_ang": {"a": [0.0, 0.0, -6.105], "b": [0.0, 6.105, 0.0], "c": [6.105, 0.0, 0.0]}, "about": "Its lattice was relaxed beforehand in our DFT code, with r²SCAN+rVV10.", "conduction_edge_at": "Γ", "valence_edge_at": "Γ"}, "cell": {"about": "One neutral dopant in a periodic cell with the undoped lattice, so the dopants form an ordered array, all of them substitutional, with no pairs, clusters or compensating defects. It doesn't show whether so much can be dissolved, or how much of it would be active in a real sample. In particular, one neutral dopant can't form a negative DX centre by taking another's electron.", "formula": "Ga31Sb32C", "nearest_dopants_apart_ang": 12.2, "vectors_ang": [[12.209, 0.0, 0.0], [0.0, 12.209, 0.0], [0.0, 0.0, 12.209]]}, "structure": {"method": "r²SCAN in VASP 6.6.1 (our patched build), on a k-mesh of 3×3×3, through Γ, with our own optimiser. PBEsol first relaxed 6 starts with no symmetry in a cell of 64 atoms: the dopant on its site, with its neighbours moved out or in, with a bond broken in either of two ways, and shaken. r²SCAN then relaxed the lowest few there, each with the symmetry that it nearly had, and the best once more with no symmetry and a bond stretched. A form with less symmetry is taken only if it's lower by about 0.03 eV. In r²SCAN, a dopant whose valence differs from the replaced atom's began with a moment, and unless one is given lost it, or was lower without it. A hybrid's own relaxation, which wasn't run, might trap a carrier that this leaves free.", "site": "Ga site, beside 4 Sb", "point_group": "-43m", "keeps_the_site's_symmetry": true, "dopant's_move_ang": 0.0, "bonds_ang": ["Sb 2.342", "Sb 2.342", "Sb 2.342", "Sb 2.342"], "the_replaced_atom's_bonds_ang": ["Sb 2.643", "Sb 2.643", "Sb 2.643", "Sb 2.643"], "atoms_near_the_dopant_ang": ["C 0.000 0.000 0.000", "Sb 1.352 -1.352 -1.352", "Sb 1.352 1.352 1.352", "Sb -1.352 -1.352 1.352", "Sb -1.352 1.352 -1.352"]}, "lattice_strain": {"method": "r²SCAN in VASP 6.6.1 (our patched build): the doped cell's stress, less the undoped cell's and corrected for the plane waves' cutoff and the forces left on its atoms, over the host's stiffness. This is the strain that would free the cell, to first order, averaged over the dopant's orientations. It includes the free carriers' own effect. The bands below are at the undoped lattice, and the gap's further change is the undoped host's under this strain, in r²SCAN.", "known_error": "Against measured lattices, for 17 dopants in Si, Ge, diamond, GaAs, GaSb and two oxides, the median error in the strain over the dopants' density was 0.25 Å³, or 9%, with every sign right, which passed our check. In those oxides, Nb's in SrTiO₃ was 1% too large, and Sn's in In₂O₃ 37% too small. It has no layered host.", "mean_linear_strain_percent": -0.417, "linear_strain_over_the_dopants'_density_ang3": -7.59, "gap's_further_change_eV": 0.095}, "bands": {"method": "Each method is a self-consistent run in VASP 6.6.1 (our patched build) on the structure above, with a Gaussian smearing of 0.08 eV and no spin–orbit coupling. Our own script unfolds its orbitals by projecting them on the host's Bloch states. A doped cell's band edge is where most of the weight of the host's edge state has gone, so the dopant's own states may lie in the gap beyond it. Where the dopant splits degenerate states, an edge or valley is the mean of those that fold onto one k-point of the cell. Changes are from the same cell with no dopant, and an edge's own shift is against the mean potential at the cores of the host's atoms beyond the dopant's neighbours. A share on an atom is that of the weight within all the atoms' spheres. Carriers count as free where over half of their orbital (or 35%, if that gives a whole number of them) lies on the host's few states nearest the edge, or nearly all on its nearest dozen, and the edge itself holds some. Two filled orbitals that share one such state evenly count as one. The plane waves reach 430 eV, with the PAW files C_GW, Ga_d_GW and Sb_GW. Levels are from the doped cell's valence edge, and their ranges are over the k-points that were run. The dopant's own are the states with over a quarter of their weight on it, within the energies that were looked at. For these levels, an edge that isn't well defined is taken as the undoped cell's, aligned by the potential at the cores, or, in a cell with no free carriers or partly filled band, as its lowest empty level, if that is higher.", "known_error": "Which of a dopant's carriers are bound, and its own levels, weren't checked against measurements, and one dopant in a cell can't be a mixture of charge states. Mo on 6.25% of In₂O₃'s In sites has no free electrons here in HSE06, though measured Mo-doped films have 2 to 5×10²⁰ cm⁻³. In our tests on F in ZnO and Al in Si, a cutoff of 620 eV with finer grids moved the meta-GGAs' change of gap, Fermi level and mass by at most 1%. For Al in 54 atoms of Si, a finer k-mesh moved HSE06's by 3%, 1% and under 1%. The array's shape matters. For 147 dopants in two shapes of cell, scaled to one concentration, r²SCAN's change of gap differed by a median of 0.012 eV (28% of it), and for one in ten by over 0.04 eV, or more than its own size. ", "r²SCAN, a meta-GGA": {"k_mesh": "5×5×5, through Γ", "spin": "It was started with a moment, and lost it.", "outcome": "The dopant mixes so strongly with the host's conduction band that its electrons are neither clearly free nor clearly bound, so they are given no number, Fermi level or mass.", "conduction_edge": {"note": "It isn't well defined, since the dopant spreads its weight over levels that lie well apart.", "split_between": [{"shift_eV": -0.803, "weight_percent": 32}, {"shift_eV": 0.109, "weight_percent": 55}]}, "valence_edge": {"shift_eV": -0.033, "weight_kept_percent": 96, "on_the_dopant_percent": 0.6}, "next_valleys": [{"band": "conduction", "at": "L", "from_the_edge_when_undoped_eV": 0.194, "change_eV": null}, {"band": "conduction", "at": "0.81 of the way from Γ to X", "from_the_edge_when_undoped_eV": 0.557, "change_eV": null}], "impurity_bands_in_the_gap": [{"mean_eV": 0.42, "range_eV": [0.0, 0.6], "filled_percent": 50, "on_the_dopant_percent": 12, "on_its_neighbours_percent": 35, "can_hold_electrons": 2}], "energies_looked_at_eV": [-1.1, 2.1], "notes": ["It may also have a state with a moment, as another method does. Their energies weren't compared."]}, "TASK, a meta-GGA made for band gaps": {"k_mesh": "5×5×5, through Γ", "spin": "It was started with a moment, and lost it.", "outcome": "The dopant mixes so strongly with the host's conduction band that its electrons are neither clearly free nor clearly bound, so they are given no number, Fermi level or mass.", "conduction_edge": {"note": "It isn't well defined, since the dopant spreads its weight over levels that lie well apart.", "split_between": [{"shift_eV": -0.926, "weight_percent": 30}, {"shift_eV": 0.129, "weight_percent": 56}, {"shift_eV": 0.687, "weight_percent": 7}]}, "valence_edge": {"shift_eV": -0.028, "weight_kept_percent": 97, "on_the_dopant_percent": 0.6}, "next_valleys": [{"band": "conduction", "at": "L", "from_the_edge_when_undoped_eV": 0.225, "change_eV": null}, {"band": "conduction", "at": "0.81 of the way from Γ to X", "from_the_edge_when_undoped_eV": 0.684, "change_eV": null}], "impurity_bands_in_the_gap": [{"mean_eV": 0.64, "range_eV": [0.0, 0.8], "filled_percent": 51, "on_the_dopant_percent": 13, "on_its_neighbours_percent": 38, "can_hold_electrons": 2}], "energies_looked_at_eV": [-1.1, 2.6], "notes": ["It may also have a state with a moment, as another method does. Their energies weren't compared."]}, "LAK, a meta-GGA made for gaps and bonding": {"k_mesh": "5×5×5, through Γ", "spin": "It was started with a moment, and the array's moments are all parallel. An edge's level is the two spins' mean.", "outcome": "It gives no free carriers to the host's bands. The Fermi level lies in a partly filled band of the dopant's own making.", "conduction_edge": {"note": "It isn't well defined, since the dopant spreads its weight over levels that lie well apart.", "split_in_the_majority_spin_between": [{"shift_eV": -0.929, "weight_percent": 27}, {"shift_eV": 0.077, "weight_percent": 58}]}, "valence_edge": {"shift_eV": -0.035, "weight_kept_percent": 96, "on_the_dopant_percent": 0.6, "minority_spin_over_majority_eV": 0.004}, "next_valleys": [{"band": "conduction", "at": "L", "from_the_edge_when_undoped_eV": 0.126, "change_eV": null}, {"band": "conduction", "at": "0.81 of the way from Γ to X", "from_the_edge_when_undoped_eV": 0.455, "change_eV": null}], "impurity_bands_in_the_gap": [{"spin": "majority", "mean_eV": 0.49, "range_eV": [0.0, 0.65], "filled_percent": 59, "on_the_dopant_percent": 13, "on_its_neighbours_percent": 38, "can_hold_electrons": 1}, {"spin": "minority", "mean_eV": 0.55, "range_eV": [0.0, 0.72], "filled_percent": 41, "on_the_dopant_percent": 12, "on_its_neighbours_percent": 37, "can_hold_electrons": 1}], "energies_looked_at_eV": [-1.1, 2.3]}, "no_result": {"HSE06": "It wasn't run in this cell."}}, "run_times": ["PBEsol relaxation of a doped cell in VASP, 6 runs (64 atoms): 160 to 502 s each on 16 vCPUs (AMD EPYC, Intel Xeon).", "r²SCAN relaxation of a doped cell in VASP, 3 runs (64 atoms): 874 to 5,862 s each on 32 vCPUs (AMD EPYC, Intel Xeon).", "r²SCAN bands of the doped cell in VASP, 2 runs (64 atoms): 1,054 to 2,149 s each on 32 vCPUs (AMD EPYC, Intel Xeon).", "r²SCAN stress of the doped cell in VASP (64 atoms): 2,666 s on 32 vCPUs (AMD EPYC).", "r²SCAN stress of the undoped cell in VASP (64 atoms): 1,330 s on 32 vCPUs (Intel Xeon).", "r²SCAN bands of the undoped cell in VASP (64 atoms): 1,064 s on 32 vCPUs (AMD EPYC).", "TASK bands of the doped cell in VASP (64 atoms): 2,410 s on 32 vCPUs (AMD EPYC).", "TASK bands of the undoped cell in VASP (64 atoms): 1,383 s on 32 vCPUs (AMD EPYC).", "LAK bands of the doped cell in VASP (64 atoms): 1,842 s on 32 vCPUs (Intel Xeon).", "LAK bands of the undoped cell in VASP (64 atoms): 1,129 s on 32 vCPUs (Intel Xeon)."]}